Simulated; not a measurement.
{"formula": "V2Pd5Pt5", "space_group": "C2/m", "property": "plasma frequency and Fermi velocity", "method": {"name": "r²SCAN", "program": "The DFT code and BoltzTraP2 26.3.1", "known_error": "In our tests on 28 metals, its plasma frequencies missed the measured ones by 13% in the median and were mostly too high, most of all in the magnets Fe and FeSn, at 1.7 and 2.6 times the measured."}, "notes": ["The sums over the Fermi surface are at 300 K, without spin–orbit coupling, averaged over magnetic domains. The plasma frequency is Drude's, unscreened. All electrons are taken to have one mean free path λ, which isn't calculated. Correlations that make electrons heavier are left out.", "These are the figures of the magnetic order that is given, and can change much with that order.", "The remaining notes are on the crystal's structure and ground state.", "r²SCAN can give a metal moments that are too large, or that the real one lacks, and can choose the wrong order."], "caution": "Some of these results are doubtful; see the notes after them.", "structure": {"cell": {"a": 11.656, "b": 3.861, "c": 8.757, "beta": 116.15}, "sites": [["V", "4i", 0.0856, 0, 0.7578], ["Pd", "2a", 0, 0, 0], ["Pd", "4i", 0.1642, 0, 0.5006], ["Pd", "4i", 0.2554, 0, 0.2531], ["Pt", "2d", 0, 0.5, 0.5], ["Pt", "4i", 0.3322, 0, -0.0003], ["Pt", "4i", 0.4249, 0, 0.7485]], "relaxed_in": "r²SCAN", "starting_structure": "a calculated one from the Alexandria database"}, "values": {"plasma_frequency_eV": 2.27, "rms_fermi_velocity_1e5_m_per_s": 1.69, "resistivity_times_mean_free_path_1e-16_ohm_m2": 18.2, "lowest_plasma_frequency_eV": 1.97, "highest_plasma_frequency_eV": 2.49, "resistivity_times_mean_free_path_along_best_axis_1e-16_ohm_m2": 16.1, "resistivity_times_mean_free_path_along_worst_axis_1e-16_ohm_m2": 22.5}, "ground_state": {"method": "r²SCAN", "program": "dft", "energy_above_hull_meV_per_atom": 1, "magnetic_order": "antiferromagnetic"}, "notes_on_the_results": {"notes": ["The plasma frequency is 2.49 eV along [10−1], 2.32 along b and 1.97 at 19° from [101], with a root mean square of 2.27. On their own k-mesh, these sums have 1.01 states per eV and atom at the Fermi level.", "The resistivity times λ is 16.1 × 10⁻¹⁶ Ω m² at 2° from [10−1], 17.1 along b and 22.5 at 20° from [101], with a harmonic mean of 18.2.", "These figures aren't quite converged: between the two densest k-meshes that were used, the lowest, the middle and the highest plasma frequency differ by 0.08, 0.11 and 0.07 eV, and their root mean square by 4%.", "A check of the slopes at some points suggests that the interpolation makes the plasma frequency about 3% too low."]}, "run_times": {"this_property": ["r²SCAN single point with band energies, 54 runs (24 atoms, 270 k-points, spin-polarised): from 1.8 min (bands at 207 k-points) to 4.0 min (bands at 238 k-points) on 16 vCPUs (AMD EPYC), summing to 2.4 h.", "BoltzTraP2, band interpolation and Boltzmann transport, 4 runs (24 atoms): from 6 s (30 bands, 122 irreducible k-points) to 41 s (32 bands, 2,354 irreducible k-points) on 4 vCPUs (AMD EPYC), summing to 65 s.", "BoltzTraP2, band interpolation and Boltzmann transport (24 atoms, 32 bands, 6,902 irreducible k-points): 2.1 min on 32 vCPUs (AMD EPYC).", "Together these used 40 vCPU-hours."]}}